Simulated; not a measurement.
{"formula": "HfTiAs2Te2", "space_group": "Imm2", "property": "electric field gradients and quadrupole couplings", "method": {"name": "r²SCAN", "program": "dft", "known_error": "In our tests on 74 crystals, 83 quadrupole couplings of various elements lay typically 10% from the measured ones, and within 25% four times in five, though small ones can be far off."}, "notes": ["The gradients are for atoms at rest. Vzz is the tensor's principal value of largest size. A coupling is the size of eQVzz/h, for the isotope's tabulated quadrupole moment Q (Stone, IAEA, INDC(NDS)-0833, 2021). A site's number counts its element's sites in the structure's order.", "Spin–orbit coupling is left out, which can move the gradients at and beside Hf and Te. In our tests it moved some heavy elements' by next to nothing, and Bi's in Bi₂Se₃ by over half."], "caution": "Some of these results are doubtful; see the notes after them.", "values": {"sites": {"Hf": {"Vzz_1e21_V_per_m2": -9.55, "asymmetry": 0.28, "isotope": "177Hf", "quadrupole_coupling_size_MHz": 778, "highest_NQR_line_MHz": 165}, "Ti": {"Vzz_1e21_V_per_m2": -2.26, "asymmetry": 0.01, "isotope": "49Ti", "quadrupole_coupling_size_MHz": 13.5, "highest_NQR_line_MHz": 2.89}, "As": {"Vzz_1e21_V_per_m2": 22.2, "asymmetry": 0.19, "Vzz_axis": "along b (towards a neighbouring As)", "isotope": "75As", "quadrupole_coupling_size_MHz": 167, "highest_NQR_line_MHz": 84.1}, "Te1": {"Vzz_1e21_V_per_m2": -8.16, "asymmetry": 0.27}, "Te2": {"Vzz_1e21_V_per_m2": 12.3, "asymmetry": 0.07}}}, "structure": {"cell": {"a": 3.658, "b": 5.338, "c": 13.165}, "sites": [["Hf", "2a", 0, 0, 0], ["Ti", "2a", 0, 0, 0.237], ["As", "4d", 0, 0.2447, 0.623], ["Te", "2b", 0, 0.5, 0.3252], ["Te", "2b", 0, 0.5, 0.9042]], "relaxed_in": "r²SCAN", "starting_structure": "a calculated one from the Open Quantum Materials Database"}, "ground_state": {"method": "r²SCAN", "program": "dft", "energy_above_hull_meV_per_atom": 33, "magnetic_order": "none"}, "notes_on_the_results": {"notes": ["By Löwdin's projections, As's p orbital along the axis of Vzz holds 0.97 electrons, and the two across it 1.32 each on average. These counts move charge from anions to cations, so they compare only between sites with like neighbours, and to about 0.03 electron. In our tests such counts followed large changes of a gradient, but not always those of about 10%.", "At Hf, Ti, Te1 and Te2, a coarser mesh of k-points may change the gradient by up to a quarter, or by 0.04 × 10²¹ V/m² where it is small."]}, "run_times": {"this_property": ["r²SCAN single point with electric field gradients, 2 runs (6 atoms): 21 s (1,600 k-points) and 40 s (3,072 k-points) on 16 vCPUs (AMD EPYC).", "r²SCAN single point (6 atoms, 800 k-points): 66 s on 4 vCPUs (AMD EPYC).", "Together these used 21 vCPU-minutes."]}}